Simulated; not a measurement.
{"material": "Sb(0001) on Sc₂O₃(110) (bixbyite structure)", "family": "metal films on oxides and halides", "design": {"metal": "Sb(0001)", "substrate": "Sc2O3(110)"}, "interface": "Sb(0001) on Sc₂O₃(110) (bixbyite structure)", "metal_structure": "α-arsenic", "model": "A clean film on a clean face, at 0 K. It is strained to a common cell with at least six of its atoms to a layer, and never to a smaller one or a multiple of that, even where the two lattices match, so it usually meets the face at many different sites. The work of adhesion is the work to part them, or twice the metal's surface energy if that is less. The contact angle follows from it by the Young–Dupré equation.", "method": "r²SCAN+rVV10 with PAW at 450 eV, in the DFT code. The learned potential PET-MAD searched for the face's reconstruction and the film's placing, and DFT relaxed the lowest that it found, with the ceramic's lower half held and the film's outer layers rigid. There is no dipole correction. Each material's crystal and surface energy, and an insulator's band edges, were calculated once beforehand, and aren't among this design's timed runs.", "check_against_measurements": {"summary": "The work of adhesion was compared with published wetting, mostly read at second hand (Harding 1970, Ogino 1973, Li 1992, Gladkikh 2015, and others). Nearly all is of liquid drops, whose works were divided by 0.78, the median ratio of the liquids' measured tensions to the calculated surface energies. On 46 pairs, changes were 0.73 J/m² off, against 0.84 for predicting none, but changes of substrate alone were no better than predicting none, and Fe, Co and Ni on silica came out about 1 J/m² too low. So the least change is supported only for a change of metal. A single contact angle, fitted to all pairs, does better, at 0.60. Pairs that reacted in the laboratory were left out, though some are allowed here, such as Ti on MgO. The angle was not scored, and the height and the barrier are unchecked. Three pairs that were found later, on Y₂O₃ and BaTiO₃, were missed by 0.4 to 0.6 J/m², and leave those figures nearly as they are. Only 16 of the listed crystals were compared, so the rest are unchecked, as are films of Sb, Bi and compounds.", "properties": {"work of adhesion": {"bar": "missed, with an error in a change of 0.73 J/m² where at most 0.45 was allowed, and 73% of signs right where 80% were needed", "least_change_taken_as_resolved": "0.8 J/m²"}}, "failed": {"a work of adhesion's change between two substrates": "an error in a change of 0.68 J/m², against a bar of 0.45 and 0.60 for predicting no change"}}, "warnings": ["To fit the cell, the film is strained by over 7% in one direction, far more than a thick film would hold. The work to part is that strained film's, while the metal's surface energy, which sets the contact angle and caps the work of adhesion, is the unstrained one."], "work_of_adhesion_J_per_m2": 0.48, "work_to_part_J_per_m2": 0.48, "work_to_part_before_sides_relax_J_per_m2": 0.7, "work_to_part_by_PET_MAD_J_per_m2": 0.26, "given_back_as_sides_relax_J_per_m2": {"film": 0.07, "ceramic": 0.16}, "contact_angle_degrees": 54, "metal_surface_energy_J_per_m2": 0.3, "ceramic_surface_energy_mean_of_both_faces_J_per_m2": 1.65, "first_layer_above_highest_ceramic_atom_angstrom": 2.22, "first_layer_to_nearest_ceramic_atom": {"Sb–Sc": {"least_angstrom": 3.09, "mean_angstrom": 3.32, "film_atoms": 8, "film_atoms_near_the_least": 6, "near_means_within_angstrom": 0.35}, "Sb–O": {"least_angstrom": 2.05, "mean_angstrom": 3.28, "film_atoms": 8, "film_atoms_near_the_least": 1, "near_means_within_angstrom": 0.35}}, "in_the_top_angstrom_of_a_cell_of_the_bare_face": "6 O and 4 Sc", "area_angstrom2": 136.2, "film_principal_strains": [0.0907, -0.0378], "angle_as_laid_between_film_shortest_in_plane_bond_and_face_shortest_repeat_degrees": 0.0, "k_mesh": [3, 2, 1], "electron_barrier_with_HSE06_edges_eV": 3.08, "ceramic_HSE06_gap_on_its_mesh_eV": 5.7, "barrier_range_over_the_middle_atoms_eV": 0.32, "barrier_definition": "The bulk's HSE06 conduction edge, lined up on the electrostatic potential at the slab's middle atoms, less the slab's r²SCAN+rVV10 Fermi level. The range is the span of those atoms' line-ups. That span is between single sites of a thin, relaxed slab, and isn't the mean's error. In 173 test designs the innermost atoms alone moved the mean by at most about 0.25 eV.", "bulk_HSE06_and_r2SCAN_edges_seconds_on_16_CPUs": 738, "crystals": ["Sb is indexed in R-3m, with a = 4.328 Å, c = 11.344 Å, as DFT relaxed it. It started from the Crystallography Open Database's entry 9009655, which PET-MAD relaxed first."], "structure_relaxed_by_PET_MAD": {"cell_angstrom": [[8.498, 0.0, 0.0], [2.833, 16.025, 0.0], [0.0, 0.0, 35.22]], "elements": ["Sc", "Sc", "O", "O", "O", "O", "O", "O", "Sc", "Sc", "Sc", "Sc", "O", "O", "O", "O", "O", "O", "Sc", "Sc", "O", "O", "Sc", "Sc", "O", "O", "O", "O", "Sc", "Sc", "Sc", "Sc", "O", "O", "O", "O", "Sc", "Sc", "O", "O", "Sc", "Sc", "O", "O", "O", "O", "O", "O", "Sc", "Sc", "Sc", "Sc", "O", "O", "O", "O", "O", "O", "Sc", "Sc", "O", "O", "Sc", "Sc", "O", "O", "O", "O", "Sc", "Sc", "Sc", "Sc", "O", "O", "O", "O", "Sc", "Sc", "O", "O", "Sc", "Sc", "O", "O", "O", "O", "O", "O", "Sc", "Sc", "Sc", "Sc", "O", "O", "O", "O", "O", "O", "Sc", "Sc", "O", "O", "Sc", "Sc", "O", "O", "O", "O", "Sc", "Sc", "Sc", "Sc", "O", "O", "O", "O", "Sc", "Sc", "O", "O", "Sc", "Sc", "O", "O", "O", "O", "O", "O", "Sc", "Sc", "Sc", "Sc", "O", "O", "O", "O", "O", "O", "Sc", "Sc", "O", "O", "Sc", "Sc", "O", "O", "O", "O", "Sc", "Sc", "Sc", "Sc", "O", "O", "O", "O", "Sc", "Sc", "O", "O", "Sb", "Sb", "Sb", "Sb", "Sb", "Sb", "Sb", "Sb", "Sb", "Sb", "Sb", "Sb", "Sb", "Sb", "Sb", "Sb", "Sb", "Sb", "Sb", "Sb", "Sb", "Sb", "Sb", "Sb", "Sb", "Sb", "Sb", "Sb", "Sb", "Sb", "Sb", "Sb", "Sb", "Sb", "Sb", "Sb", "Sb", "Sb", "Sb", "Sb", "Sb", "Sb", "Sb", "Sb", "Sb", "Sb", "Sb", "Sb"], "positions_angstrom": [[1.056, 5.086, 5.617], [6.721, 13.098, 5.617], [5.356, 1.201, 5.5], [2.523, 9.213, 5.5], [4.778, 6.732, 5.508], [10.444, 14.744, 5.508], [8.932, 7.026, 5.58], [6.099, 15.039, 5.58], [4.031, 2.662, 5.794], [9.697, 10.674, 5.794], [6.845, 6.725, 5.796], [4.013, 14.737, 5.796], [0.856, 0.672, 5.874], [6.522, 8.684, 5.874], [7.66, 4.728, 5.83], [4.827, 12.741, 5.83], [2.112, 3.327, 5.669], [7.778, 11.339, 5.669], [7.277, 0.722, 5.96], [4.444, 8.734, 5.96], [4.845, 3.979, 7.0], [10.511, 11.991, 7.0], [1.596, 7.855, 7.01], [7.261, 15.867, 7.01], [2.138, 5.746, 7.156], [7.804, 13.758, 7.156], [7.808, 2.316, 7.304], [4.976, 10.328, 7.304], [4.238, 5.977, 7.326], [9.903, 13.99, 7.326], [1.361, 2.012, 7.245], [7.027, 10.024, 7.245], [3.474, 1.665, 7.42], [9.14, 9.677, 7.42], [6.303, 6.198, 7.683], [3.47, 14.211, 7.683], [6.873, 4.112, 7.621], [4.04, 12.124, 7.621], [3.655, 7.965, 7.674], [9.321, 15.977, 7.674], [4.021, 3.147, 8.888], [9.687, 11.16, 8.888], [0.818, 0.73, 8.933], [6.483, 8.743, 8.933], [9.319, 7.304, 8.915], [6.487, 15.316, 8.915], [1.894, 3.238, 8.996], [7.559, 11.25, 8.996], [1.614, 5.288, 9.134], [7.28, 13.3, 9.134], [7.296, 1.279, 9.107], [4.464, 9.291, 9.107], [8.089, 4.862, 9.195], [5.256, 12.874, 9.195], [3.776, 5.174, 9.267], [9.442, 13.186, 9.267], [6.062, 3.002, 9.269], [3.229, 11.015, 9.269], [7.292, 6.878, 9.362], [4.459, 14.89, 9.362], [6.336, 0.096, 10.507], [3.503, 8.108, 10.507], [1.61, 1.864, 10.559], [7.275, 9.876, 10.559], [3.761, 2.042, 10.587], [9.427, 10.054, 10.587], [6.078, 5.863, 10.77], [3.245, 13.876, 10.77], [7.081, 16.023, 10.808], [9.914, 8.01, 10.808], [7.076, 4.009, 10.836], [4.243, 12.021, 10.836], [8.086, 2.149, 10.91], [5.254, 10.161, 10.91], [1.897, 5.97, 11.083], [7.562, 13.982, 11.083], [4.046, 6.153, 11.085], [9.712, 14.165, 11.085], [7.829, 7.912, 11.157], [4.996, 15.924, 11.157], [6.878, 1.145, 12.325], [4.048, 9.164, 12.324], [8.084, 4.987, 12.422], [5.252, 13.004, 12.417], [1.899, 2.808, 12.422], [7.563, 10.826, 12.414], [6.071, 3.138, 12.486], [3.239, 11.144, 12.478], [6.885, 6.723, 12.57], [4.045, 14.73, 12.574], [4.038, 2.713, 12.584], [9.704, 10.732, 12.592], [3.759, 4.769, 12.672], [9.423, 12.788, 12.666], [4.84, 0.728, 12.731], [2.013, 8.727, 12.728], [4.846, 7.276, 12.739], [10.509, 15.302, 12.736], [1.614, 4.864, 12.849], [7.275, 12.879, 12.85], [4.863, 16.016, 13.989], [7.703, 7.991, 13.993], [7.276, 3.857, 14.062], [4.446, 11.861, 14.063], [7.799, 1.789, 14.084], [4.993, 9.786, 14.053], [2.184, 6.325, 14.282], [7.823, 14.345, 14.263], [1.394, 1.994, 14.291], [7.08, 10.02, 14.287], [4.259, 6.005, 14.288], [9.901, 14.015, 14.304], [6.333, 5.669, 14.376], [3.49, 13.68, 14.368], [3.494, 2.235, 14.603], [9.166, 10.237, 14.579], [4.031, 0.119, 14.523], [9.704, 8.166, 14.524], [0.82, 4.012, 14.649], [6.483, 12.018, 14.658], [6.867, 7.116, 15.814], [4.007, 15.111, 15.82], [3.699, 4.702, 15.987], [9.309, 12.736, 15.929], [6.393, 3.277, 15.917], [3.614, 11.26, 15.871], [4.737, 7.235, 15.924], [10.395, 15.256, 15.917], [7.263, 1.254, 16.09], [4.437, 9.293, 16.075], [1.656, 5.311, 16.135], [7.302, 13.279, 16.174], [5.2, 0.862, 16.181], [2.383, 8.881, 16.172], [0.926, 1.186, 16.176], [6.6, 9.191, 16.163], [8.914, 7.001, 16.24], [6.071, 15.006, 16.227], [4.348, 2.776, 16.402], [10.049, 10.863, 16.454], [9.18, 4.086, 17.417], [6.374, 12.058, 17.5], [4.476, 5.854, 17.459], [10.154, 13.81, 17.498], [6.556, 5.957, 17.466], [3.746, 13.998, 17.466], [3.174, 1.789, 17.774], [8.835, 9.744, 17.788], [7.132, 4.001, 17.621], [4.209, 12.004, 17.673], [7.019, 15.962, 17.662], [9.906, 8.006, 17.653], [2.587, 6.373, 17.818], [8.234, 14.412, 17.83], [7.622, 1.985, 17.982], [4.783, 9.938, 17.977], [1.151, 2.232, 17.864], [6.809, 10.183, 17.878], [5.064, 3.935, 18.398], [2.198, 11.947, 18.082], [17.096, 11.885, 20.57], [12.874, 11.922, 20.778], [10.516, 15.69, 20.591], [14.748, 15.804, 20.712], [12.289, 19.722, 20.76], [16.592, 19.944, 20.455], [13.74, 24.143, 20.616], [18.086, 24.083, 20.542], [16.904, 14.413, 22.106], [12.647, 14.481, 22.171], [18.811, 18.191, 22.089], [14.575, 18.451, 21.991], [11.712, 22.644, 21.99], [15.929, 22.716, 21.858], [10.718, 10.608, 22.129], [15.05, 10.555, 22.157], [8.696, 8.968, 24.429], [12.946, 8.968, 24.429], [10.467, 12.974, 24.429], [14.716, 12.974, 24.429], [12.238, 16.981, 24.429], [16.487, 16.981, 24.429], [14.008, 20.987, 24.429], [18.257, 20.987, 24.429], [16.959, 11.639, 25.939], [12.71, 11.639, 25.939], [10.231, 15.645, 25.939], [14.48, 15.645, 25.939], [12.001, 19.651, 25.939], [16.251, 19.651, 25.939], [13.772, 23.658, 25.939], [18.021, 23.658, 25.939], [16.723, 14.31, 28.21], [12.474, 14.31, 28.21], [18.493, 18.316, 28.21], [14.244, 18.316, 28.21], [11.765, 22.322, 28.21], [16.015, 22.322, 28.21], [10.703, 10.304, 28.21], [14.952, 10.304, 28.21], [8.696, 8.968, 29.72], [12.946, 8.968, 29.72], [10.467, 12.974, 29.72], [14.716, 12.974, 29.72], [12.238, 16.981, 29.72], [16.487, 16.981, 29.72], [14.008, 20.987, 29.72], [18.257, 20.987, 29.72]]}, "structure_relaxed_by_DFT": {"cell_angstrom": [[8.498, 0.0, 0.0], [2.833, 16.025, 0.0], [0.0, 0.0, 35.22]], "elements": ["Sc", "Sc", "O", "O", "O", "O", "O", "O", "Sc", "Sc", "Sc", "Sc", "O", "O", "O", "O", "O", "O", "Sc", "Sc", "O", "O", "Sc", "Sc", "O", "O", "O", "O", "Sc", "Sc", "Sc", "Sc", "O", "O", "O", "O", "Sc", "Sc", "O", "O", "Sc", "Sc", "O", "O", "O", "O", "O", "O", "Sc", "Sc", "Sc", "Sc", "O", "O", "O", "O", "O", "O", "Sc", "Sc", "O", "O", "Sc", "Sc", "O", "O", "O", "O", "Sc", "Sc", "Sc", "Sc", "O", "O", "O", "O", "Sc", "Sc", "O", "O", "Sc", "Sc", "O", "O", "O", "O", "O", "O", "Sc", "Sc", "Sc", "Sc", "O", "O", "O", "O", "O", "O", "Sc", "Sc", "O", "O", "Sc", "Sc", "O", "O", "O", "O", "Sc", "Sc", "Sc", "Sc", "O", "O", "O", "O", "Sc", "Sc", "O", "O", "Sc", "Sc", "O", "O", "O", "O", "O", "O", "Sc", "Sc", "Sc", "Sc", "O", "O", "O", "O", "O", "O", "Sc", "Sc", "O", "O", "Sc", "Sc", "O", "O", "O", "O", "Sc", "Sc", "Sc", "Sc", "O", "O", "O", "O", "Sc", "Sc", "O", "O", "Sb", "Sb", "Sb", "Sb", "Sb", "Sb", "Sb", "Sb", "Sb", "Sb", "Sb", "Sb", "Sb", "Sb", "Sb", "Sb", "Sb", "Sb", "Sb", "Sb", "Sb", "Sb", "Sb", "Sb", "Sb", "Sb", "Sb", "Sb", "Sb", "Sb", "Sb", "Sb", "Sb", "Sb", "Sb", "Sb", "Sb", "Sb", "Sb", "Sb", "Sb", "Sb", "Sb", "Sb", "Sb", "Sb", "Sb", "Sb"], "positions_angstrom": [[1.056, 5.086, 5.617], [6.721, 13.098, 5.617], [5.356, 1.201, 5.5], [2.523, 9.213, 5.5], [4.778, 6.732, 5.508], [10.444, 14.744, 5.508], [8.932, 7.026, 5.58], [6.099, 15.039, 5.58], [4.031, 2.662, 5.794], [9.697, 10.674, 5.794], [6.845, 6.725, 5.796], [4.013, 14.737, 5.796], [0.856, 0.672, 5.874], [6.522, 8.684, 5.874], [7.66, 4.728, 5.83], [4.827, 12.741, 5.83], [2.112, 3.327, 5.669], [7.778, 11.339, 5.669], [7.277, 0.722, 5.96], [4.444, 8.734, 5.96], [4.845, 3.979, 7.0], [10.511, 11.991, 7.0], [1.596, 7.855, 7.01], [7.261, 15.867, 7.01], [2.138, 5.746, 7.156], [7.804, 13.758, 7.156], [7.808, 2.316, 7.304], [4.976, 10.328, 7.304], [4.238, 5.977, 7.326], [9.903, 13.99, 7.326], [1.361, 2.012, 7.245], [7.027, 10.024, 7.245], [3.474, 1.665, 7.42], [9.14, 9.677, 7.42], [6.303, 6.198, 7.683], [3.47, 14.211, 7.683], [6.873, 4.112, 7.621], [4.04, 12.124, 7.621], [3.655, 7.965, 7.674], [9.321, 15.977, 7.674], [4.021, 3.147, 8.888], [9.687, 11.16, 8.888], [0.818, 0.73, 8.933], [6.483, 8.743, 8.933], [9.319, 7.304, 8.915], [6.487, 15.316, 8.915], [1.894, 3.238, 8.996], [7.559, 11.25, 8.996], [1.614, 5.288, 9.134], [7.28, 13.3, 9.134], [7.296, 1.279, 9.107], [4.464, 9.291, 9.107], [8.089, 4.862, 9.195], [5.256, 12.874, 9.195], [3.776, 5.174, 9.267], [9.442, 13.186, 9.267], [6.062, 3.002, 9.269], [3.229, 11.015, 9.269], [7.292, 6.878, 9.362], [4.459, 14.89, 9.362], [6.336, 0.096, 10.507], [3.503, 8.108, 10.507], [1.61, 1.864, 10.559], [7.275, 9.876, 10.559], [3.761, 2.042, 10.587], [9.427, 10.054, 10.587], [6.078, 5.863, 10.77], [3.245, 13.876, 10.77], [7.081, 16.023, 10.808], [9.914, 8.01, 10.808], [7.076, 4.009, 10.836], [4.243, 12.021, 10.836], [8.086, 2.149, 10.91], [5.254, 10.161, 10.91], [1.897, 5.97, 11.083], [7.562, 13.982, 11.083], [4.046, 6.153, 11.085], [9.712, 14.165, 11.085], [7.829, 7.912, 11.157], [4.996, 15.924, 11.157], [6.876, 1.145, 12.326], [4.044, 9.164, 12.324], [8.088, 4.988, 12.415], [5.255, 13.004, 12.41], [1.898, 2.809, 12.417], [7.56, 10.825, 12.41], [6.07, 3.141, 12.482], [3.237, 11.148, 12.475], [6.884, 6.722, 12.572], [4.044, 14.728, 12.574], [4.039, 2.712, 12.585], [9.703, 10.731, 12.592], [3.762, 4.769, 12.67], [9.426, 12.786, 12.664], [4.841, 0.725, 12.727], [2.011, 8.725, 12.726], [4.845, 7.278, 12.739], [10.508, 15.302, 12.736], [1.617, 4.865, 12.85], [7.277, 12.879, 12.85], [4.863, 16.018, 13.981], [7.7, 7.993, 13.989], [7.284, 3.858, 14.058], [4.449, 11.862, 14.061], [7.808, 1.786, 14.073], [4.996, 9.786, 14.044], [2.187, 6.329, 14.28], [7.827, 14.347, 14.261], [1.401, 1.997, 14.29], [7.08, 10.02, 14.286], [4.261, 6.005, 14.289], [9.903, 14.015, 14.304], [6.335, 5.666, 14.372], [3.49, 13.678, 14.362], [3.496, 2.236, 14.596], [9.163, 10.24, 14.574], [4.033, 0.125, 14.525], [9.702, 8.169, 14.53], [0.825, 4.014, 14.64], [6.484, 12.019, 14.651], [6.863, 7.12, 15.811], [4.008, 15.12, 15.81], [3.71, 4.706, 15.979], [9.314, 12.736, 15.92], [6.418, 3.279, 15.911], [3.617, 11.26, 15.866], [4.735, 7.236, 15.919], [10.398, 15.259, 15.909], [7.278, 1.261, 16.084], [4.44, 9.295, 16.07], [1.662, 5.319, 16.131], [7.302, 13.289, 16.166], [5.214, 0.865, 16.164], [2.385, 8.88, 16.165], [0.929, 1.191, 16.174], [6.593, 9.196, 16.158], [8.91, 7.005, 16.235], [6.073, 15.016, 16.22], [4.365, 2.78, 16.396], [10.054, 10.863, 16.451], [9.192, 4.07, 17.39], [6.374, 12.053, 17.477], [4.475, 5.859, 17.455], [10.159, 13.814, 17.486], [6.558, 5.948, 17.45], [3.751, 13.99, 17.439], [3.183, 1.793, 17.744], [8.827, 9.749, 17.756], [7.149, 4.003, 17.624], [4.217, 12.004, 17.674], [7.026, 15.973, 17.649], [9.9, 8.011, 17.649], [2.59, 6.384, 17.794], [8.24, 14.42, 17.804], [7.625, 1.99, 17.98], [4.779, 9.94, 17.971], [1.16, 2.229, 17.88], [6.804, 10.179, 17.883], [5.073, 3.908, 18.38], [2.202, 11.948, 18.079], [17.07, 11.912, 20.504], [12.84, 11.94, 20.76], [10.522, 15.665, 20.532], [14.743, 15.733, 20.692], [12.321, 19.73, 20.75], [16.575, 19.912, 20.421], [13.701, 24.198, 20.622], [18.034, 24.137, 20.539], [16.924, 14.4, 22.085], [12.627, 14.469, 22.173], [18.758, 18.176, 21.949], [14.564, 18.383, 21.937], [11.638, 22.752, 22.003], [15.867, 22.797, 21.855], [10.66, 10.674, 22.115], [15.027, 10.622, 22.134], [8.706, 8.964, 24.355], [12.956, 8.964, 24.355], [10.477, 12.97, 24.355], [14.726, 12.97, 24.355], [12.247, 16.976, 24.355], [16.496, 16.976, 24.355], [14.018, 20.982, 24.355], [18.267, 20.982, 24.355], [16.969, 11.635, 25.865], [12.72, 11.635, 25.865], [10.241, 15.641, 25.865], [14.49, 15.641, 25.865], [12.011, 19.647, 25.865], [16.26, 19.647, 25.865], [13.782, 23.653, 25.865], [18.031, 23.653, 25.865], [16.733, 14.305, 28.136], [12.484, 14.305, 28.136], [18.503, 18.312, 28.136], [14.254, 18.312, 28.136], [11.775, 22.318, 28.136], [16.024, 22.318, 28.136], [10.713, 10.299, 28.136], [14.962, 10.299, 28.136], [8.706, 8.964, 29.646], [12.956, 8.964, 29.646], [10.477, 12.97, 29.646], [14.726, 12.97, 29.646], [12.247, 16.976, 29.646], [16.496, 16.976, 29.646], [14.018, 20.982, 29.646], [18.267, 20.982, 29.646]]}, "notes_on_the_results": {"warnings": ["The ceramic's top, from which the height is taken, is at its highest O, and 0.32 Å above the bare face's. Of the atoms in its outer 1 Å, 1 of 12 O has risen by 0.32 Å. The rest have kept their heights within 0.1 Å."]}, "run_times": ["search of a film's placings with PET-MAD (208 atoms): 229 s on 16 vCPUs (AMD EPYC).", "r²SCAN+rVV10 relaxation of a slab, 5 runs (48 to 208 atoms): 23 to 894 s each on 16 vCPUs (AMD EPYC).", "r²SCAN+rVV10 levels of a slab (208 atoms): 344 s on 16 vCPUs (Intel Xeon)."]}